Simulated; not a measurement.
{"formula": "Ce3AgSiS7", "space_group": "P6_3", "property": "band gap and magnetic moments under pressure", "method": {"name": "r²SCAN, from cells of slightly less and more volume with the shape and atoms relaxed, at 0 K", "program": "dft", "known_error": "In our tests of r²SCAN on nine mostly stiff crystals without moments, the gap's dE/d ln V was on average 1.0 eV from the measured one and its dE/dP 7 meV per GPa, though a soft crystal's error per GPa can be many times that, and those tests say nothing of a magnet's slopes."}, "notes": ["The remaining notes are on the crystal's structure and ground state.", "r²SCAN leaves the 4f electron of trivalent Ce at the Fermi level, which can make an insulator a metal. A partly filled 4f shell has several states in r²SCAN, and a calculation can end in one that is up to 0.1 eV per atom above the lowest.", "r²SCAN can choose the wrong magnetic order, or give one to a crystal that really has none."], "caution": "Some of these results are doubtful; see the notes after them.", "structure": {"cell": {"a": 10.39, "c": 5.79}, "sites": [["Ag", "2a", 0, 0, 0], ["Ce", "6c", 0.1239, 0.3599, 0.4527], ["Si", "2b", "1/3", "2/3", 0.8638], ["S", "2b", "1/3", "2/3", 0.2274], ["S", "6c", 0.0894, 0.2655, 0.9676], ["S", "6c", 0.117, 0.5913, 0.7221]], "relaxed_in": "r²SCAN", "starting_structure": "a calculated one from the Materials Project"}, "values": {"gap_slope_with_pressure_meV_per_GPa": null, "gap_slope_with_log_volume_eV": null, "least_direct_gap_slope_with_log_volume_eV": 0.62, "log_moment_slope_with_log_volume": 0.13, "hydrostatic_bulk_modulus_GPa": 66.2}, "ground_state": {"method": "r²SCAN", "program": "dft", "energy_above_hull_meV_per_atom": 0, "band_gap_eV": 0.86, "magnetic_order": "ferromagnetic", "kind_of_order_is_decided_in_this_method": false}, "notes_on_the_results": {"notes": ["With 2% less and more volume (steps of 0.02 in ln V), and the shape and atoms relaxed, in the same magnetic order, the pressure changes by +1.36 and −1.29 GPa, which is a bulk modulus of 66.2 GPa. Each 1% of volume changes a by 0.35% and c by 0.31%.", "The r²SCAN gap changes by −25 meV when squeezed and by +9 meV when stretched. Those make no single slope. The squeezed side alone gives a dE/d ln V of 1.27 eV and the stretched side 0.47, and neither counts as a result.", "The least direct gap changes by −9 meV when squeezed and by +15 meV when stretched, so its dE/d ln V is 0.62 eV and its dE/dP is −9.3 meV per GPa. The two sides differ, so that slope is rough.", "The integral of the spin density's size, which is 0.28 μB per atom, changes by −0.32% when squeezed and by +0.19% when stretched, so d ln m/d ln V is 0.13. The net moment doesn't change.", "Its elastic constants didn't settle whether the structure is mechanically stable, and these results are for it with its symmetry kept.", "A slope of under 1 eV in the volume is within the method's error, so even its sign is unsure.", "The remaining notes are on the crystal's structure and ground state.", "The magnetic order is undecided, since the lowest states are too close to rank with confidence.", "Beside the open 4f shell of trivalent Ce, the gap in r²SCAN usually opens at the 4f levels, and one of this size was typically a third of HSE06's in our tests."]}, "run_times": {"this_property": ["r²SCAN relaxation in a fixed cell, with its SCF unconverged, 7 runs (24 atoms, 112 k-points, spin-polarised): 2.6 to 7.8 min each on 16 vCPUs, summing to 38 min.", "r²SCAN relaxation in a fixed cell, 7 runs (24 atoms, 112 k-points, spin-polarised, 6 steps): 12 to 32 min each on 16 vCPUs (AMD EPYC), summing to 2.4 h.", "r²SCAN single point with band energies, 3 runs (24 atoms, 112 k-points, bands at 34 k-points, spin-polarised): 6.0 to 26 min each on 16 vCPUs, summing to 40 min.", "Together these used 60 vCPU-hours."]}}